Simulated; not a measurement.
{"fragment": "Zr(CH2)(CH3)Cp2", "formula": "ZrC12H15", "abbreviations": {"Cp": "cyclopentadienyl, C5H5"}, "face": "D0₂₃-ZrAl₃(110)", "about": "Part of a network of reactions for the thermal atomic layer deposition of ZrAl3 on itself. The slab was cut from the crystal at rev-vdW-DF2's lattice (a = 4.007, c = 17.296 Å), and is 8.6 Å thick, with its lowest 57% of atoms held and Al outermost. In rev-vdW-DF2 it had the lowest surface energy of 26 endings of 5 low-index faces that aren't polar, each in its smallest cell, at chemical potentials midway between those of the film's equilibria with its two neighbouring solids. In rev-vdW-DF2's tests of this slab with Cl, CO and an adatom, a finer k-mesh than the energies' moved an energy of adsorption by up to 0.03 eV (1.9%), a wider cell (where the site was the same) by 0.01 eV (0.7%), and more held layers by 0.05 eV (3.6%), where the percentages are of those energies' mean size. The film is taken to be this form of the crystal, though it may grow in another, or be amorphous.", "method": "Plane-wave PAW DFT. rev-vdW-DF2 made the structures and vibrations, from starts that learned potentials proposed, and r²SCAN+rVV10, optB88-vdW and RPBE are single points on those structures. optB88-vdW is close kin to rev-vdW-DF2, so their agreement shows little, and RPBE has no dispersion, so it binds large fragments too weakly. A star marks what is adsorbed. Each fragment is alone in its cell on a clean face, where a film that grows is crowded and rough. Energies are electronic, with no zero-point energy unless they say so. The slab is Al110Zr30, with its lowest 80 atoms held, in a cell of 2.45 nm² by 27.5 Å, with a dipole correction. Its k-mesh is 2×2 shifted for structures and 2×2 shifted for energies, which are extrapolated from a Gaussian smearing of 0.2 eV. Each energy had a search for lower electronic states. rev-vdW-DF2's also tested for a magnet, and the other methods have spin only where it found one. Free molecules and solids were relaxed in rev-vdW-DF2 too, in cells and meshes of their own, and each method has one cutoff for them and the slab. Atoms count as bonded within 1.22 times the sum of their covalent radii plus 0.1 Å, and hollows of different stacking aren't told apart. Wavenumbers are with the slab held still, so by the reduced mass the stretch of a bond to one of its atoms is too low, by up to about half where that atom is much the lighter.", "search": "The learned potential PET-MAD relaxed 112 starts, which were made by docking it at random sites. It then tried 96 changes to the lowest. Another learned potential relaxed 144 more starts. DFT relaxed 4 of the proposed structures.", "known_errors": ["Against 9 binding energies of H, O and small molecules on Ru, Rh and Ir, derived from measurements, the mean absolute error was 0.33 eV (29% of the mean size) in rev-vdW-DF2, 0.49 (43%) in r²SCAN+rVV10, 0.33 (29%) in optB88-vdW and 0.29 (25%) in RPBE. In rev-vdW-DF2, all of them were too strong. RPBE's error is mostly that of NH₃ and two alkanes, which it binds too weakly or not at all. In rev-vdW-DF2, 7 differences between them of over 0.2 eV (0.61 on average) were 25% off, and 100% had the right sign. So rev-vdW-DF2 missed our pass mark (0.2 eV and 25%, with differences under 50% off and 85% right in sign). Trends between faces are barely tested. No measured case had a halogen, a precursor or a large ligand, or was on Mo or a compound.", "In all 26 whole reactions that were checked against tabulated enthalpies (of metal halides, carbonyls and RuO₄), all four methods put the way from the gaseous precursor to the film too far uphill, by a mean 1.6 to 1.9 eV a molecule (47% to 57% of the mean size). Their spread doesn't show this error, and how it's shared among the steps is unknown.", "A random 75 early fragments were searched again, about three times as hard and from another seed. In rev-vdW-DF2 that found a state over 0.1 eV lower (3% of a mean formation energy) in 6 of them, by at most 0.8 eV. The larger ones among them had had about 50 to 65 starts on PET-MAD, where later ones have 112."], "first_starts_that_became_something_else_on_PET-MAD": {"Zr(cyclo[CH(CH2)CHCHCHCH])(CH3)(Cp)*": 15, "Zr(C2H5)Cp2*": 9, "Zr(CH3)Cp2* + CH2*": 4, "ZrCp2* + C2H5*": 1, "others": 3}, "formation_energy_eV": {"reaction": "Zr(solid) + 12 CH4(g) → Zr(CH2)(CH3)Cp2* + 16.5 H2(g)", "rev-vdW-DF2": 9.67, "r²SCAN+rVV10": 10.85, "optB88-vdW": 9.41, "RPBE": 12.53, "range": "3.12 eV, 29% of their mean size (1.44 eV without RPBE)", "signs": "agree"}, "in_rev-vdW-DF2": {"bonded": "Zr to 1 Al; C to 2 Al", "bonds_to_the_slab_Å": {"Zr1–Al(s)": [3.48], "C2–Al(s)": [2.06, 2.09]}, "own_bonds_Å": {"Zr1–C2": 2.38, "Zr1–C5": 2.3, "Zr1–C9": 2.54, "Zr1–C11": 2.56, "C9–C11": 1.42, "Zr1–C13": 2.54, "C11–C13": 1.42, "Zr1–C15": 2.51, "C13–C15": 1.42, "Zr1–C17": 2.5, "C9–C17": 1.42, "C15–C17": 1.42, "Zr1–C19": 2.54, "Zr1–C21": 2.55, "C19–C21": 1.42, "Zr1–C23": 2.51, "C21–C23": 1.42, "Zr1–C25": 2.52, "C23–C25": 1.42, "Zr1–C27": 2.53, "C19–C27": 1.42, "C25–C27": 1.42}, "bader_charge_e": -0.93, "bader_charges_e": {"Zr1": 1.97, "C2": -1.44, "C5": -0.41, "C9": -0.16, "C11": -0.14, "C13": -0.12, "C15": -0.15, "C17": -0.17, "C19": -0.16, "C21": -0.11, "C23": -0.15, "C25": -0.14, "C27": -0.17}, "work_function_eV": {"clean": 4.21, "with_it": 3.72}, "largest_move_of_a_slab_atom_Å": 0.12, "wavenumbers_cm-1": "33 39 45 53 64 73 77 95 152 169 220 237 254 264 272 286 297 317 338 395 439 502 549 585 600 600 604 607 645 707 796 797 800 801 807 813 831 832 833 834 862 890 892 899 900 1005 1007 1008 1012 1052 1053 1055 1058 1124 1125 1133 1248 1250 1264 1357 1361 1362 1366 1400 1403 1425 1427 1429 1431 2860 2912 2950 2988 2995 3087 3096 3105 3116 3124 3125 3137 3140 3155 3156", "poses_and_their_eV_above_it_on_the_structures_mesh": [["Zr to 1 Al; C to 2 Al", 0.0], ["C to 2 Al", 0.17], ["Zr to 1 Al; C to 2 Al; C to 1 Al", 0.42]], "structure_Å": "Zr1 0.00 0.00 3.57; C2 1.12 -0.55 1.55; H3 1.90 0.08 2.03; H4 1.01 -1.53 2.05; C5 1.76 -0.92 4.73; H6 1.59 -0.98 5.82; H7 2.67 -0.33 4.57; H8 1.94 -1.95 4.38; C9 0.32 2.43 2.89; H10 0.41 2.66 1.83; C11 1.39 2.13 3.77; H12 2.45 2.10 3.50; C13 0.84 1.88 5.05; H14 1.41 1.62 5.95; C15 -0.56 2.01 4.96; H16 -1.27 1.88 5.78; C17 -0.89 2.33 3.62; H18 -1.89 2.51 3.21; C19 -1.24 -2.19 3.17; H20 -0.88 -2.88 2.41; C21 -0.88 -2.18 4.54; H22 -0.19 -2.87 5.02; C23 -1.58 -1.12 5.17; H24 -1.52 -0.85 6.22; C25 -2.39 -0.49 4.19; H26 -3.06 0.35 4.36; C27 -2.17 -1.14 2.95; H28 -2.64 -0.89 2.00; Al(s) -0.16 0.19 0.10; Al(s) 2.34 -1.31 0.03"}, "run_times": ["a search for a fragment's poses with the learned potential PET-MAD (168 atoms): 1,868 s on 16 vCPUs (AMD EPYC).", "relaxations with a learned potential, and not DFT (168 atoms): 37 s on one shared H100.", "a run of the DFT code that needed more memory (168 atoms): 1,921 s on 16 vCPUs (AMD EPYC).", "rev-vdW-DF2 relaxation of a slab (168 atoms): 1,925 s on 32 vCPUs (AMD EPYC).", "rev-vdW-DF2 relaxation of a slab, 4 runs (140 to 168 atoms): 65 to 2,441 s each on 16 vCPUs (AMD EPYC, Intel Xeon).", "rev-vdW-DF2 single point on a slab, with a search for lower electronic states, 3 runs (140 to 168 atoms): 54 to 1,383 s each on 16 vCPUs (AMD EPYC, Intel Xeon).", "r²SCAN+rVV10 single point on a slab, with a search for lower electronic states, 2 runs (140 to 168 atoms): 183 to 318 s each on 16 vCPUs (AMD EPYC, Intel Xeon).", "optB88-vdW single point on a slab, with a search for lower electronic states, 2 runs (140 to 168 atoms): 76 to 87 s each on 16 vCPUs (AMD EPYC, Intel Xeon).", "RPBE single point on a slab, with a search for lower electronic states, 2 runs (140 to 168 atoms): 33 to 43 s each on 16 vCPUs (AMD EPYC).", "rev-vdW-DF2 force constants of an adsorbate by finite differences in the DFT code, 5 runs (168 atoms): 1,286 to 3,684 s each on 16 vCPUs (AMD EPYC, Intel Xeon)."]}